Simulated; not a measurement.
{"formula": "C12H8N2O7S", "space_group": "Cc", "property": "refractive index and optical absorption", "method": {"name": "r²SCAN+rVV10 by independent particles, moved to HSE06's gap, without excitons, local fields, phonons or spin–orbit coupling", "program": "dft", "known_error": "In our tests on three crystals of molecules or rare-gas atoms the refractive index was 6 to 9% too high, partly because their relaxed cells are denser than the measured ones."}, "notes": ["Local fields, which are strong in a molecule or a molecular ion, would lower the index most along its bonds, and can halve the birefringence, though they hardly changed a carbonate's.", "The onsets rest on HSE06's gap, which is too narrow in such crystals, and leave out excitons, which lower a real edge and so take back much of that error, or reverse it. In our two tests, that gap lay 0.3 and 0.4 eV above the measured edge of absorption.", "Coordinates of k are in the reciprocal axes of the conventional cell.", "The remaining notes are on the crystal's structure and ground state.", "In a crystal of molecules, the gap in r²SCAN+rVV10 was typically 35 to 45% narrower than by G₀W₀ in our tests."], "values": {"refractive_index_at_long_wavelengths": 1.81, "electronic_permittivity": 3.27, "refractive_index_at_589_nm": 1.87, "refractive_index_at_589_nm_by_polarisation": {"at 17° from c": 1.73, "along b": 1.92, "at 22° from a": 1.96}, "birefringence_at_long_wavelengths": 0.212, "birefringence_at_589_nm": 0.232, "abbe_number": 16, "onset_of_direct_absorption_at_1_per_μm_eV": 3.84, "onset_above_band_gap_eV": 0.09, "onset_of_direct_absorption_at_10_per_μm_eV": 3.96, "direct_absorption_at_589_nm_per_μm": 0, "efficiency_of_an_ideal_solar_cell_0.5_μm_thick_by_direct_absorption_percent": 0.2}, "structure": {"cell": {"a": 7.862, "b": 8.682, "c": 18.387, "beta": 94.72}, "sites": [["C", "4a", 0, 0.0315, 0], ["C", "4a", 0.0098, 0.4356, 0.3205], ["C", "4a", 0.1027, 0.3163, 0.0534], ["C", "4a", 0.119, 0.2437, 0.2445], ["C", "4a", 0.1332, 0.0374, 0.0542], ["C", "4a", 0.1482, 0.3697, 0.2902], ["C", "4a", 0.1829, 0.1823, 0.0799], ["C", "4a", 0.3194, 0.2493, 0.7556], ["C", "4a", 0.3487, 0.1271, 0.8036], ["C", "4a", 0.4159, 0.3374, 0.4726], ["C", "4a", 0.4574, 0.3151, 0.7254], ["C", "4a", 0.4686, 0.1946, 0.4997], ["H", "4a", 0.0265, 0.4671, 0.8572], ["H", "4a", 0.1443, 0.4274, 0.0747], ["H", "4a", 0.1941, 0.0668, 0.5753], ["H", "4a", 0.1919, 0.2937, 0.7434], ["H", "4a", 0.2767, 0.4118, 0.3033], ["H", "4a", 0.3119, 0.3474, 0.4307], ["H", "4a", 0.4062, 0.0913, 0.4782], ["H", "4a", 0.4415, 0.4145, 0.6902], ["O", "4a", 0.0225, 0.2337, 0.4948], ["O", "4a", 0.0642, 0.1274, 0.8249], ["O", "4a", 0.2251, 0.0492, 0.3771], ["O", "4a", 0.2571, 0.1594, 0.2224], ["O", "4a", 0.3254, 0.3767, 0.924], ["O", "4a", 0.4035, 0.3564, 0.1528], ["O", "4a", 0.469, 0.0769, 0.1462], ["N", "4a", 0.2032, 0.0644, 0.8376], ["N", "4a", 0.446, 0.3806, 0.9706], ["S", "4a", 0.3486, 0.1993, 0.1496]], "relaxed_in": "r²SCAN+rVV10", "starting_structure": "a measured one from the Crystallography Open Database"}, "ground_state": {"method": "r²SCAN+rVV10", "program": "dft", "energy_above_hull_meV_per_atom": 466, "magnetic_order": "none"}, "notes_on_the_results": {"notes": ["Every transition is moved up by 0.87 eV, which makes the least direct gap 3.84 eV, as in HSE06. The band gap in HSE06 is 3.75 eV, and without phonons nothing is absorbed between the two.", "The transition across r²SCAN+rVV10's least direct gap, at the zone-boundary point k = (0.5, 0.5, 0), is weak: its Kane energy 2|p|²/m is 0.31 eV, as a mean over polarisations. The first transition at that point whose mean Kane energy is 1 eV or more lies 1.62 eV higher.", "Some polarisation reaches 1 per μm at 3.84 eV, and at 3.94 eV all of them do, a spread of 0.10 eV. The first polarisation lies along a and the last at 22° from c, 74° apart.", "Up to 11 eV, the mean ε₂, smoothed by 0.1 eV, has 6 peaks, of which the lowest in energy and the most prominent are 3.0 at 4.6 eV, 4.8 at 5.6 eV, 3.3 at 6.4 eV and 3.0 at 6.9 eV."]}, "run_times": {"this_property": ["HSE06 single point with band energies (60 atoms, 16 k-points, bands at 3 k-points): 64 s on 32 vCPUs (Intel Xeon).", "r²SCAN+rVV10 single point with independent-particle optics (60 atoms, 32 k-points, 16-point k-mesh for the optics, 263 bands, k·p interpolation between the k-points): 67 s on 16 vCPUs (Intel Xeon).", "r²SCAN+rVV10 single point with independent-particle optics (60 atoms, 32 k-points, 1 k-point for the optics, 85 empty bands): 44 s on 16 vCPUs (Intel Xeon).", "Together these used 64 vCPU-minutes."]}}